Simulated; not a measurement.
{"formula": "Ba2MgGa3", "space_group": "Cm", "property": "relaxed structure and formation energy", "method": {"name": "r²SCAN", "program": "dft", "known_error": "On alloys and other crystals with few anions or none in our tests, it missed measured formation enthalpies by 0.05 eV per atom and volumes by 1.5% on average. Its competing phases and elements may have used any of our builds. Put on one zero, their energies agreed within 0.13 meV per atom in nine of ten, but about one magnetic run in fifty ended in another state."}, "notes": ["A learned potential took the relaxation's first steps, and DFT finished it. No distortion of lower symmetry was looked for, except any that an order of spins or orbitals brings, so the crystal may be unstable against one.", "The hull is built from a list of measured and predicted phases of these elements, in the same method. Most of those were relaxed by a learned potential and then loosely by DFT, which in a few left the potential's cell as it was.", "The states at the Fermi level are averaged over about 0.1 eV.", "A label such as Ba1 counts that element's sites, in the structure's order.", "The formation energy is relative to bcc Ba, hcp Mg and α-Ga.", "Our list of phases has no other structure of this formula, so none was compared."], "structure": {"cell": {"a": 11.536, "b": 4.975, "c": 8.004, "beta": 133.67}, "sites": [["Ba", "2a", 0, 0, 0], ["Ba", "2a", 0.5015, 0, 0.3805], ["Mg", "2a", 0.6678, 0, 0.9426], ["Ga", "2a", 0.1823, 0, 0.7752], ["Ga", "2a", 0.3181, 0, 0.6072], ["Ga", "2a", 0.8363, 0, 0.4447]], "relaxed_in": "r²SCAN", "before_relaxation": {"source": "a calculated one, made by putting other elements into a structure from the Materials Project or the Crystallography Open Database and relaxing it with the learned potential PET-OMat", "space_group": "Cm", "cell": {"a": 11.542, "b": 5.072, "c": 8.013, "beta": 133.31}, "sites": [["Ba", "2a", 0, 0, 0], ["Ba", "2a", 0.4997, 0, 0.3845], ["Mg", "2a", 0.67, 0, 0.95], ["Ga", "2a", 0.1795, 0, 0.7788], ["Ga", "2a", 0.3165, 0, 0.6083], ["Ga", "2a", 0.8343, 0, 0.4438]]}}, "values": {"formation_energy_eV_per_atom": -0.419, "energy_above_hull_meV_per_atom": 56, "cohesive_energy_eV_per_atom": 2.8, "band_gap_eV": 0.0, "states_at_fermi_level_per_eV_per_atom": 0.55, "unenhanced_sommerfeld_coefficient_mJ_per_K2_per_mol_of_atoms": 1.3, "density_g_per_cm3": 5.08, "volume_Å3_per_atom": 27.69, "magnetic_order": "none", "dimensions_of_bonding": 3, "is_polar": true, "nearest_neighbours_Å": {"Ga–Ga": 2.68, "Mg–Ga": 2.88, "Ba–Ga": 3.37}, "neighbours": {"Ba1": "9 Ga at 3.37 to 3.85 Å, 3 Mg (2 at 3.37 and 1 at 3.53 Å) and 2 Ba at 3.92 Å", "Ba2": "9 Ga at 3.38 to 3.70 Å, 3 Mg (1 at 3.46 and 2 at 3.83 Å) and 2 Ba at 3.92 Å", "Mg": "4 Ga (2 at 2.88, 1 at 2.92 and 1 at 3.02 Å) and 6 Ba at 3.37 to 3.83 Å", "Ga1": "2 Ga at 2.68 and 2.89 Å, 2 Mg at 2.88 Å and 6 Ba at 3.38 to 3.71 Å", "Ga2": "3 Ga (1 at 2.68 and 2 at 2.88 Å), 1 Mg at 2.92 Å and 6 Ba at 3.37 to 3.70 Å", "Ga3": "3 Ga (2 at 2.88 and 1 at 2.89 Å), 1 Mg at 3.02 Å and 6 Ba at 3.38 to 3.85 Å"}, "lowest_mixture_of_other_formulas": [{"formula": "BaGa2", "space_group": "P6/mmm", "share_of_atoms": 0.5, "formation_energy_eV_per_atom": -0.577, "structure_is_from": "the Materials Project"}, {"formula": "BaMgGa", "space_group": "P4/nmm", "share_of_atoms": 0.5, "formation_energy_eV_per_atom": -0.372, "structure_is_from": "OQMD"}], "energy_above_that_mixture_meV_per_atom": 56}, "notes_on_the_results": {"notes": ["No moments survive from a start with parallel spins."]}, "run_times": {"relaxation_and_ground_state": ["r²SCAN single point, 4 runs (6 atoms): from 8 s (180 k-points, light settings) to 21 s (540 k-points) on 4 vCPUs (AMD EPYC), summing to 57 s.", "r²SCAN relaxation (6 atoms, 256 k-points, 5 steps): 10 s on 16 vCPUs (AMD EPYC).", "r²SCAN single point with band energies (6 atoms, 288 k-points, bands at 368 k-points): 22 s on 16 vCPUs (Intel Xeon).", "Together these used 12 vCPU-minutes."]}}